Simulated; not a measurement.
{"formula": "TiVF6", "space_group": "Fm-3m", "property": "electric field gradients and quadrupole couplings", "method": {"name": "r²SCAN+U (U = 1.4 eV on Ti and 1 eV on V)", "program": "dft", "known_error": "In our tests on 74 crystals, none a known magnet or with a U, 83 quadrupole couplings lay typically 10% from the measured ones, but small ones can be far off, and in four salts with nearly degenerate d orbitals Fe's Mössbauer splittings were mostly 1.6 to 3 times too large."}, "notes": ["The gradients are for atoms at rest. Vzz is the tensor's principal value of largest size.", "The gradients are those of the magnetic state, whose order, uneven filling of the orbitals or slight distortion can give a site a gradient or an asymmetry that the structure's symmetry forbids. Where it makes a site's atoms differ, the largest is given.", "The remaining notes are on the crystal's structure and ground state.", "In our tests on five chlorides and bromides, the gap in r²SCAN with a U was up to 1.5 eV too narrow. We have tested no fluoride, whose gap may be several eV too narrow.", "r²SCAN+U can choose the wrong magnetic order, or give one to a crystal that really has none."], "caution": "The crystal's structure or ground state is in some doubt; see the notes after the results.", "structure": {"cell": {"a": 7.827}, "sites": [["Ti", "4a", 0, 0, 0], ["V", "4b", 0.5, 0.5, 0.5], ["F", "24e", 0.2411, 0, 0]], "relaxed_in": "r²SCAN+U (U = 1.4 eV on Ti and 1 eV on V)", "starting_structure": "a guess, made by putting other elements into another crystal's structure, and relaxing or resizing it with learned potentials"}, "values": {"sites": {"Ti": {"Vzz_1e21_V_per_m2": 0.0}, "V": {"Vzz_1e21_V_per_m2": 0.0}, "F": {"Vzz_1e21_V_per_m2": 8.9, "asymmetry": 0.0, "Vzz_axis": "along ⟨100⟩ (along its bonds to Ti and V)"}}}, "ground_state": {"method": "r²SCAN+U", "program": "dft", "energy_above_hull_meV_per_atom": 0, "magnetic_order": "ferromagnetic", "kind_of_order_is_decided_in_this_method": false}, "notes_on_the_results": {"notes": ["Among the atoms of F, Vzz lies along 3 different directions.", "By Löwdin's projections, F's p orbital along the axis of Vzz holds 1.79 electrons, and the two across it 1.91 each on average. These counts move charge from anions to cations, so they compare only between sites with like neighbours, and to about 0.03 electron. In our tests an imbalance of under 0.2 electron followed the gradient poorly.", "The remaining notes are on the crystal's structure and ground state.", "The magnetic order is undecided, since the lowest states are too close to rank with confidence."]}, "run_times": {"this_property": ["r²SCAN+U single point with electric field gradients (8 atoms, 432 k-points, spin-polarised): 11 s on 4 vCPUs (AMD EPYC).", "r²SCAN+U single point (8 atoms, 432 k-points, spin-polarised): 11 s on 4 vCPUs (AMD EPYC).", "Together these used 88 vCPU-seconds."]}}